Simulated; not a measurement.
{"formula": "AgInGeS4", "space_group": "I-4", "property": "lattice thermal conductivity", "of": {"temperature_K": 600}, "method": {"name": "the phonons' Boltzmann equation with three-phonon, four-phonon and isotope scattering, and wave-like tunnelling between branches, on forces from r²SCAN+rVV10", "program": "The DFT code, phono3py 4.13 and FourPhonon 1.3, with our own scripts for the force constants", "known_error": "In our test of r²SCAN near 300 K on 7 crystals with such strongly damped phonons, it was typically a factor of 1.4 from the measured value, and mostly too low."}, "notes": ["The crystal is taken as perfectly ordered, and any mixing of its elements on one kind of site, as in a solid solution, would usually lower the conductivity, and greatly if their masses differ widely.", "The conductivity is a mean over directions, for the perfect lattice as it is at 0 K, whether or not that survives to this temperature.", "The force constants were fitted to the forces in 206 randomly displaced supercells, with Born charges found by perturbation theory with r²SCAN.", "The strongest bonds set the cubic forces' share, which says little of a loosely held atom.", "The carriers' medians are weighted by the heat that each mode carries, and that of the free path needn't be the product of the other two. These medians follow whichever modes still carry the heat, so more scattering can raise them.", "Branches are counted from the lowest at each wavevector.", "The phonons' mesh has 1,694 wavevectors, and a listed mode's share of the heat is that of all its equivalent wavevectors together. The modes nearest Γ also stand for the longer waves that the mesh misses, so their shares, and those of the lowest frequencies, depend on the mesh. The four-phonon rates are sampled at random, so the lifetime and share of a mode that is scattered mostly that way can be far off.", "Tunnelling between branches is in the conductivity, and is left out of the shares of the heat and of the medians.", "Wavevectors q are in the reciprocal axes of the conventional cell.", "The remaining notes are on the crystal's structure and ground state.", "r²SCAN+rVV10 puts Cu's and Ag's filled d levels too high, so such a compound's gap is typically 0.6 to 1.1 eV too narrow, and can close."], "caution": "Some of these results are doubtful; see the notes after them.", "values": {"conductivity_W_per_m_K": 0.88, "conductivity_by_axis_W_per_m_K": {"a": 0.86, "b": 0.86, "c": 0.93}, "isotopically_pure_conductivity_W_per_m_K": 0.88, "conductivity_in_100_nm_grains_W_per_m_K": 0.7, "conductivity_by_axis_within_one_100_nm_grain_W_per_m_K": {"a": 0.67, "b": 0.67, "c": 0.76}, "frequency_below_which_heat_is_carried_in_100_nm_grains_cm-1": {"50%": 32, "90%": 80}, "percent_of_heat_by_the_lowest_three_branches_in_100_nm_grains": 74, "lattice_thermal_diffusivity_mm2_per_s": 0.53, "isochoric_heat_capacity_MJ_per_m3_K": 1.67, "heat_carriers": {"median_free_path_nm": 18, "median_speed_km_per_s": 1.7, "median_lifetime_ps": 9.6, "percent_of_heat_capacity_that_carries_half_the_heat": 0.67}, "frequency_below_which_heat_is_carried_cm-1": {"50%": 26, "90%": 76}, "percent_of_heat_by_frequency_cm-1": {"0 to 10": 10, "10 to 20": 26, "20 to 30": 22, "30 to 40": 17, "40 to 50": 5, "50 to 60": 2, "60 to 70": 4, "70 to 80": 7, "80 to 90": 3, "over 90": 5}, "percent_of_heat_by_branch": {"1": 38, "2": 23, "3": 19, "4": 2, "5": 3, "6": 10, "7 to 21": 5}, "modes_that_carry_the_most_heat": [{"branch": 1, "at": "q = (1/11, 0, 0)", "equivalent_wavevectors": 4, "frequency_cm-1": 8, "speed_km_per_s": 1.6, "lifetime_ps": 130, "percent_of_heat": 4.9}, {"branch": 3, "at": "q = (1/11, 0, 0)", "equivalent_wavevectors": 4, "frequency_cm-1": 18, "speed_km_per_s": 3.4, "lifetime_ps": 27, "percent_of_heat": 4.5}, {"branch": 3, "at": "q = (0, 0, 1/7)", "equivalent_wavevectors": 2, "frequency_cm-1": 17, "speed_km_per_s": 3.5, "lifetime_ps": 45, "percent_of_heat": 3.5}, {"branch": 1, "at": "q = (1/11, 0, 1/7)", "equivalent_wavevectors": 8, "frequency_cm-1": 10, "speed_km_per_s": 1.4, "lifetime_ps": 66, "percent_of_heat": 3.0}, {"branch": 3, "at": "q = (1/11, 0, 1/7)", "equivalent_wavevectors": 8, "frequency_cm-1": 27, "speed_km_per_s": 3.5, "lifetime_ps": 9.7, "percent_of_heat": 2.9}, {"branch": 1, "at": "q = (1/11, 1/11, 1/7)", "equivalent_wavevectors": 8, "frequency_cm-1": 12, "speed_km_per_s": 1.6, "lifetime_ps": 42, "percent_of_heat": 2.5}, {"branch": 2, "at": "q = (1/11, 0, 1/7)", "equivalent_wavevectors": 8, "frequency_cm-1": 16, "speed_km_per_s": 2.1, "lifetime_ps": 22, "percent_of_heat": 2.4}, {"branch": 3, "at": "q = (1/11, 1/11, 0)", "equivalent_wavevectors": 4, "frequency_cm-1": 24, "speed_km_per_s": 3.1, "lifetime_ps": 16, "percent_of_heat": 1.9}], "heat_capacity_weighted_anharmonic_linewidth_percent_of_frequency": 6.0, "that_linewidth_without_four_phonon_scattering_percent": 3.4, "cubic_forces_at_classical_thermal_displacements_percent_of_harmonic": 27, "four_phonon_percent_of_heat_carrying_phonons_scattering": 34, "tunnelling_percent_of_conductivity": 15}, "structure": {"cell": {"a": 5.84, "c": 9.918}, "sites": [["Ag", "2a", 0, 0, 0], ["In", "2b", 0, 0, 0.5], ["Ge", "2c", 0, 0.5, 0.25], ["S", "8g", 0.232, 0.2601, 0.3579]], "relaxed_in": "r²SCAN+rVV10", "starting_structure": "a calculated one from the Alexandria database"}, "ground_state": {"method": "r²SCAN+rVV10", "program": "dft", "energy_above_hull_meV_per_atom": 4, "magnetic_order": "none"}, "notes_on_the_results": {"notes": ["The conductivity would be 55% higher without four-phonon scattering, and unchanged in the relaxation-time approximation.", "Our own correction for the longest sound waves, which phono3py's mesh samples poorly, gives 11% of the conductivity.", "The grains' walls are taken to scatter every phonon. The conductivity in grains includes 0.13 W/(m K) of tunnelling, which was calculated again with the walls' scattering added to the modes' widths. The values by axis within one grain include tunnelling.", "Tunnelling isn't calculated again for the mean values without four-phonon scattering and with one isotope of each element, but is held at 0.13 W/(m K).", "By the fitted force constants, the lowest optical mode at Γ is 52 cm⁻¹, moving the atoms mostly perpendicular to c, with 53% of its kinetic energy on Ag and 31% on S; and the lowest mode of the waves that double the cell, at q = (1/2, 0, 1/2), is 34 cm⁻¹, with 37% of its kinetic energy on Ag, 26% on In, 23% on S and 14% on Ge. Under 40 cm⁻¹ the fit can be off by tens of cm⁻¹, and can hide a weak instability. A mode can be low because its atoms are heavy, so these shares needn't show which atom is held most loosely.", "At 600 K its phonons are strongly damped. Heat then also shifts their frequencies, which is left out, and can change the value by a third or more.", "A separate calculation of its harmonic spectrum, by frozen waves, found no imaginary mode at its own wavevectors."]}, "run_times": {"this_property": ["Drawing of randomly displaced supercells: 1 s on 4 vCPUs (AMD EPYC).", "r²SCAN+rVV10 single point, 152 runs: from 6 s (28 atoms, 12 k-points) to 16 s (35 atoms, 16 k-points) on 16 vCPUs (AMD EPYC), summing to 24 min.", "r²SCAN+rVV10 single point, 58 runs: from 10 s (21 atoms, 12 k-points) to 21 s (28 atoms, 2×2×2 k-mesh) on 4 vCPUs (AMD EPYC), summing to 15 min.", "r²SCAN DFPT permittivity and Born charges with their ground state (7 atoms, 5×5×5 k-mesh, further k-points of its own for the field's response): 15 s on 16 vCPUs (AMD EPYC).", "phono3py and FourPhonon, phonon Boltzmann transport with three-phonon scattering and randomly sampled four-phonon processes, after a fit of force constants to given forces (7 atoms, 1,694 three-phonon q-points): 6.9 min on 16 vCPUs (AMD EPYC).", "Together these used 9.4 vCPU-hours."]}}